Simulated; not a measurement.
{"formula": "Na2NiVF7", "space_group": "Imma", "property": "electric field gradients and quadrupole couplings", "method": {"name": "r²SCAN+U (U = 2.4 eV on Ni and 1 eV on V)", "program": "our DFT code", "known_error": "In our tests on 74 crystals, none a known magnet or with a U, 83 quadrupole couplings lay typically 10% from the measured ones, but small ones can be far off, and in four salts with nearly degenerate d orbitals Fe's Mössbauer splittings were mostly 1.6 to 3 times too large."}, "notes": ["The gradients are for atoms at rest. Vzz is the tensor's principal value of largest size. A coupling is the size of eQVzz/h, for the isotope's tabulated quadrupole moment Q (Stone, IAEA, INDC(NDS)-0833, 2021). A site's number counts its element's sites in the structure's order.", "The gradient at Ni is less sure than the known error says. In our repeats of gradients over 0.3 × 10²¹ V/m² that passed our other checks, our DFT code's and VASP's sizes differed by over a quarter at 17 of 48 sites of Ni and 12 of 44 of Ir, against 4% of all others.", "The gradients are those of the magnetic state, whose order, uneven filling of the orbitals or slight distortion can give a site a gradient or an asymmetry that the structure's symmetry forbids. Where it makes a site's atoms differ, the largest is given. An NQR line leaves out the hyperfine field of that order, which would split it.", "The remaining notes are on the crystal's structure and ground state.", "In our tests on five chlorides and bromides, the gap in r²SCAN with a U was up to 1.5 eV too narrow. We have tested no fluoride, whose gap may be several eV too narrow.", "r²SCAN+U can choose the wrong magnetic order, or give one to a crystal that really has none."], "caution": "The crystal's structure or ground state is in some doubt; see the notes after the results.", "values": {"sites": {"Na1": {"Vzz_1e21_V_per_m2": -1.45, "asymmetry": 0.46, "Vzz_axis": "towards a neighbouring F", "isotope": "23Na", "quadrupole_coupling_size_MHz": 3.65, "highest_NQR_line_MHz": 1.89}, "Na2": {"Vzz_1e21_V_per_m2": 0.84, "asymmetry": 0.06, "Vzz_axis": "at 83° to its shortest bond (to F)", "isotope": "23Na", "quadrupole_coupling_size_MHz": 2.1, "highest_NQR_line_MHz": 1.05}, "Ni": {"Vzz_1e21_V_per_m2": -2.81, "asymmetry": 0.01, "isotope": "61Ni", "quadrupole_coupling_size_MHz": 11.0, "highest_NQR_line_MHz": 5.51}, "V": {"Vzz_1e21_V_per_m2": 8.23, "asymmetry": 0.71, "isotope": "51V", "quadrupole_coupling_size_MHz": 10.3, "highest_NQR_line_MHz": 2.1}, "F1": {"Vzz_1e21_V_per_m2": 7.24, "asymmetry": 0.46}, "F2": {"Vzz_1e21_V_per_m2": 5.69, "asymmetry": 0.46}, "F3": {"Vzz_1e21_V_per_m2": 6.85, "asymmetry": 0.36}}}, "structure": {"cell": {"a": 7.221, "b": 10.253, "c": 7.434}, "sites": [["Na", "4a", 0, 0, 0], ["Na", "4c", 0.25, 0.25, 0.25], ["Ni", "4d", 0.25, 0.25, 0.75], ["V", "4b", 0, 0, 0.5], ["F", "4e", 0, 0.25, 0.8518], ["F", "8h", 0, 0.0913, 0.2691], ["F", "16j", 0.2014, 0.1167, 0.5608]], "relaxed_in": "r²SCAN+U (U = 2.4 eV on Ni and 1 eV on V)", "starting_structure": "a calculated one from the Materials Project"}, "ground_state": {"method": "r²SCAN+U", "program": "our DFT code", "energy_above_hull_meV_per_atom": 7, "magnetic_order": "ferrimagnetic"}, "notes_on_the_results": {"notes": ["The remaining notes are on the crystal's structure and ground state.", "The electrons with a U may settle in several states, and this is the lowest that a search found in this cell."]}, "run_times": {"this_property": ["Our DFT code, r²SCAN+U single point with electric field gradients (22 atoms, 192 k-points, spin-polarised): 40 s on 16 vCPUs (AMD EPYC)."]}}